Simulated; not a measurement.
{"material": "amorphous Ba₀.₇La₀.₃O₁.₁₅ on GaN", "family": "amorphous insulators on GaN and silicon carbide", "design": {"channel": "GaN", "host": "Ba", "guest": "La", "share": 0.3, "nitrogen": 0}, "what": "one periodic stack of amorphous Ba₀.₇La₀.₃O₁.₁₅ and GaN(0001), with two interfaces", "formula": "Ba32Ga120La14H18N120O62", "method": "Quenched from the melt with the learned potential PET-MAD, and partly relaxed in r²SCAN with the channel's inner planes held. The barriers use this stack's line-up, HSE06 edges for the channel, and dielectric-dependent PBE0 edges for the vibrating glass. The channel is two mirrored halves, whose backs are capped with hydrogen and face each other across a gap.", "check_against_measurements": {"summary": "Barriers for holes were compared with 18 photoemission values from three groups, mostly of simple oxides on GaN. A change of insulator within one group's values was 0.63 eV off, against 1.03 eV for predicting no change, but among the metal oxides alone it was hardly better than predicting no change. Barriers for electrons failed the same check (1.6 eV off, no better than no change), and oxynitrides, the interface's own dipole and the other properties are unchecked.", "properties": {"barrier for holes": {"bar": "missed, with an error in a change of 0.63 eV, where 0.5 was allowed and predicting no change gives 1.03", "least_change_taken_as_resolved": "0.65 eV"}}, "failed": {"barrier for electrons": "an error in a change of 1.63 eV, against a bar of 0.50 and 1.60 for predicting no change"}}, "known_limit": "Against 12 measured cases on GaN and SiC, ten of this method's conduction edges were within about 0.8 eV, as often high as low. MgO's was about 3 eV too low, and that of an oxide of Al and Ti 1.5 eV too high. So a change in the barrier for electrons between insulators was no better than predicting none.", "caveats": ["By our own rule, a cell is partly crystallised if its cations' strongest Bragg peak is over half a perfect crystal's. Glassy ones have 0.15 to 0.4 of it, and some lie between.", "The hybrid's gaps of these glasses can miss those of real films by about 2 eV either way. Silica's is 9.9 eV against a measured 8.9 (Afanas'ev and Stesmans, 2000), and MgO's barriers on GaN are 2.3 eV for holes and 0.1 for electrons, against a measured 1.2 and 2.8 (Supardan and colleagues, 2019)."], "quench_ps": 13.8, "partly_crystallised": false, "strongest_bragg_peak_of_the_cations": 0.379, "barriers_ev": {"electrons": 1.201, "holes": -0.169}, "r2scan_gap_at_one_k_point_ev": 1.469, "largest_force_left_ev_angstrom": 0.326, "structure_from_learned_potential": {"lattice_angstrom": [[9.567, 5.524, 0.0], [-9.567, 5.524, 0.0], [0.0, 0.0, 53.326]], "sites_fractional": [["Ga", 0.9791, 0.4834, 0.524], ["Ga", 0.1612, 0.8218, 0.528], ["Ga", 0.0088, 0.0009, 0.5284], ["Ga", 0.163, 0.3329, 0.5275], ["Ga", 0.3358, 0.6623, 0.5294], ["Ga", 0.3366, 0.1706, 0.5281], ["Ga", 0.5144, 0.4976, 0.5283], ["Ga", 0.6667, 0.8405, 0.5284], ["Ga", 0.4977, 0.004, 0.529], ["Ga", 0.6892, 0.3397, 0.5243], ["Ga", 0.8348, 0.6745, 0.5175], ["Ga", 0.8333, 0.167, 0.5173], ["N", 0.1604, 0.6526, 0.5161], ["N", 0.3276, 0.9959, 0.516], ["N", 0.1693, 0.1693, 0.515], ["N", 0.3412, 0.4968, 0.5165], ["N", 0.4977, 0.8354, 0.5159], ["N", 0.5118, 0.3311, 0.515], ["N", 0.6663, 0.6737, 0.5145], ["N", 0.8386, 0.0005, 0.5148], ["N", 0.6641, 0.163, 0.5128], ["N", 0.8343, 0.5102, 0.5102], ["N", 0.005, 0.8372, 0.5135], ["N", 0.0007, 0.3325, 0.5117], ["Ga", 0.1672, 0.6656, 0.4784], ["Ga", 0.3328, 0.9999, 0.4787], ["Ga", 0.1675, 0.1674, 0.4783], ["Ga", 0.3345, 0.4999, 0.4788], ["Ga", 0.499, 0.8338, 0.4787], ["Ga", 0.5004, 0.3327, 0.478], ["Ga", 0.6631, 0.6669, 0.4769], ["Ga", 0.8342, 0.997, 0.4771], ["Ga", 0.6631, 0.1651, 0.4761], ["Ga", 0.8334, 0.4998, 0.4746], ["Ga", 0.004, 0.8367, 0.4766], ["Ga", 0.003, 0.3352, 0.4756], ["N", 0.0, 0.5, 0.4654], ["N", 0.1667, 0.8333, 0.4654], ["N", 0.0, 0.0, 0.4654], ["N", 0.1667, 0.3333, 0.4654], ["N", 0.3333, 0.6667, 0.4654], ["N", 0.3333, 0.1667, 0.4654], ["N", 0.5, 0.5, 0.4654], ["N", 0.6667, 0.8333, 0.4654], ["N", 0.5, 0.0, 0.4654], ["N", 0.6667, 0.3333, 0.4654], ["N", 0.8333, 0.6667, 0.4654], ["N", 0.8333, 0.1667, 0.4654], ["Ga", 0.0, 0.5, 0.4287], ["Ga", 0.1667, 0.8333, 0.4287], ["Ga", 0.0, 0.0, 0.4287], ["Ga", 0.1667, 0.3333, 0.4287], ["Ga", 0.3333, 0.6667, 0.4287], ["Ga", 0.3333, 0.1667, 0.4287], ["Ga", 0.5, 0.5, 0.4287], ["Ga", 0.6667, 0.8333, 0.4287], ["Ga", 0.5, 0.0, 0.4287], ["Ga", 0.6667, 0.3333, 0.4287], ["Ga", 0.8333, 0.6667, 0.4287], ["Ga", 0.8333, 0.1667, 0.4287], ["N", 0.1667, 0.6667, 0.4167], ["N", 0.3333, 1.0, 0.4167], ["N", 0.1667, 0.1667, 0.4167], ["N", 0.3333, 0.5, 0.4167], ["N", 0.5, 0.8333, 0.4167], ["N", 0.5, 0.3333, 0.4167], ["N", 0.6667, 0.6667, 0.4167], ["N", 0.8333, 1.0, 0.4167], ["N", 0.6667, 0.1667, 0.4167], ["N", 0.8333, 0.5, 0.4167], ["N", 0.0, 0.8333, 0.4167], ["N", 1.0, 0.3333, 0.4167], ["Ga", 0.1667, 0.6667, 0.38], ["Ga", 0.3333, 1.0, 0.38], ["Ga", 0.1667, 0.1667, 0.38], ["Ga", 0.3333, 0.5, 0.38], ["Ga", 0.5, 0.8333, 0.38], ["Ga", 0.5, 0.3333, 0.38], ["Ga", 0.6667, 0.6667, 0.38], ["Ga", 0.8333, 1.0, 0.38], ["Ga", 0.6667, 0.1667, 0.38], ["Ga", 0.8333, 0.5, 0.38], ["Ga", 0.0, 0.8333, 0.38], ["Ga", 1.0, 0.3333, 0.38], ["N", 0.0, 0.5, 0.368], ["N", 0.1667, 0.8333, 0.368], ["N", 0.0, 0.0, 0.368], ["N", 0.1667, 0.3333, 0.368], ["N", 0.3333, 0.6667, 0.368], ["N", 0.3333, 0.1667, 0.368], ["N", 0.5, 0.5, 0.368], ["N", 0.6667, 0.8333, 0.368], ["N", 0.5, 0.0, 0.368], ["N", 0.6667, 0.3333, 0.368], ["N", 0.8333, 0.6667, 0.368], ["N", 0.8333, 0.1667, 0.368], ["Ga", 0.0, 0.5, 0.3313], ["Ga", 0.1667, 0.8333, 0.3313], ["Ga", 0.0, 0.0, 0.3313], ["Ga", 0.1667, 0.3333, 0.3313], ["Ga", 0.3333, 0.6667, 0.3313], ["Ga", 0.3333, 0.1667, 0.3313], ["Ga", 0.5, 0.5, 0.3313], ["Ga", 0.6667, 0.8333, 0.3313], ["Ga", 0.5, 0.0, 0.3313], ["Ga", 0.6667, 0.3333, 0.3313], ["Ga", 0.8333, 0.6667, 0.3313], ["Ga", 0.8333, 0.1667, 0.3313], ["N", 0.1667, 0.6667, 0.3193], ["N", 0.3333, 1.0, 0.3193], ["N", 0.1667, 0.1667, 0.3193], ["N", 0.3333, 0.5, 0.3193], ["N", 0.5, 0.8333, 0.3193], ["N", 0.5, 0.3333, 0.3193], ["N", 0.6667, 0.6667, 0.3193], ["N", 0.8333, 1.0, 0.3193], ["N", 0.6667, 0.1667, 0.3193], ["N", 0.8333, 0.5, 0.3193], ["N", 0.0, 0.8333, 0.3193], ["N", 1.0, 0.3333, 0.3193], ["H", 0.3333, 1.0, 0.3002], ["H", 0.1667, 0.1667, 0.3002], ["H", 0.3333, 0.5, 0.3002], ["H", 0.5, 0.8333, 0.3002], ["H", 0.6667, 0.6667, 0.3002], ["H", 0.6667, 0.1667, 0.3002], ["H", 0.8333, 0.5, 0.3002], ["H", 0.0, 0.8333, 0.3002], ["H", 1.0, 0.3333, 0.3002], ["Ga", 0.9843, 0.476, 0.0019], ["Ga", 0.1661, 0.8259, 0.9967], ["Ga", 0.9998, 0.0055, 0.9979], ["Ga", 0.1745, 0.3333, 0.008], ["Ga", 0.3242, 0.6544, 0.997], ["Ga", 0.3348, 0.1607, 0.0071], ["Ga", 0.5085, 0.5006, 0.9982], ["Ga", 0.6639, 0.8374, 0.9975], ["Ga", 0.4999, 0.0029, 0.9993], ["Ga", 0.6716, 0.33, 0.0067], ["Ga", 0.8391, 0.6679, 0.9967], ["Ga", 0.8384, 0.1824, 0.0007], ["N", 0.1557, 0.6528, 0.0103], ["N", 0.3294, 0.9921, 0.0124], ["N", 0.1702, 0.1644, 0.0133], ["N", 0.3424, 0.4998, 0.0121], ["N", 0.4911, 0.8284, 0.01], ["N", 0.5023, 0.3304, 0.0122], ["N", 0.6717, 0.6708, 0.0102], ["N", 0.8317, 0.0066, 0.0103], ["N", 0.6667, 0.1627, 0.0141], ["N", 0.8324, 0.5016, 0.0129], ["N", 0.003, 0.8371, 0.0098], ["N", 0.009, 0.3293, 0.0154], ["Ga", 0.1662, 0.6657, 0.0477], ["Ga", 0.3326, 0.9958, 0.0494], ["Ga", 0.1649, 0.1641, 0.0506], ["Ga", 0.3371, 0.5034, 0.0493], ["Ga", 0.4992, 0.8322, 0.0475], ["Ga", 0.5006, 0.3352, 0.0501], ["Ga", 0.6688, 0.6686, 0.0475], ["Ga", 0.8326, 0.0001, 0.0478], ["Ga", 0.6663, 0.164, 0.0503], ["Ga", 0.8351, 0.5033, 0.0498], ["Ga", 0.0008, 0.8336, 0.0472], ["Ga", 0.9994, 0.3329, 0.0512], ["N", 0.0, 0.5, 0.0607], ["N", 0.1667, 0.8333, 0.0607], ["N", 0.0, 0.0, 0.0607], ["N", 0.1667, 0.3333, 0.0607], ["N", 0.3333, 0.6667, 0.0607], ["N", 0.3333, 0.1667, 0.0607], ["N", 0.5, 0.5, 0.0607], ["N", 0.6667, 0.8333, 0.0607], ["N", 0.5, 0.0, 0.0607], ["N", 0.6667, 0.3333, 0.0607], ["N", 0.8333, 0.6667, 0.0607], ["N", 0.8333, 0.1667, 0.0607], ["Ga", 0.0, 0.5, 0.0974], ["Ga", 0.1667, 0.8333, 0.0974], ["Ga", 0.0, 0.0, 0.0974], ["Ga", 0.1667, 0.3333, 0.0974], ["Ga", 0.3333, 0.6667, 0.0974], ["Ga", 0.3333, 0.1667, 0.0974], ["Ga", 0.5, 0.5, 0.0974], ["Ga", 0.6667, 0.8333, 0.0974], ["Ga", 0.5, 0.0, 0.0974], ["Ga", 0.6667, 0.3333, 0.0974], ["Ga", 0.8333, 0.6667, 0.0974], ["Ga", 0.8333, 0.1667, 0.0974], ["N", 0.1667, 0.6667, 0.1094], ["N", 0.3333, 1.0, 0.1094], ["N", 0.1667, 0.1667, 0.1094], ["N", 0.3333, 0.5, 0.1094], ["N", 0.5, 0.8333, 0.1094], ["N", 0.5, 0.3333, 0.1094], ["N", 0.6667, 0.6667, 0.1094], ["N", 0.8333, 1.0, 0.1094], ["N", 0.6667, 0.1667, 0.1094], ["N", 0.8333, 0.5, 0.1094], ["N", 0.0, 0.8333, 0.1094], ["N", 1.0, 0.3333, 0.1094], ["Ga", 0.1667, 0.6667, 0.1461], ["Ga", 0.3333, 1.0, 0.1461], ["Ga", 0.1667, 0.1667, 0.1461], ["Ga", 0.3333, 0.5, 0.1461], ["Ga", 0.5, 0.8333, 0.1461], ["Ga", 0.5, 0.3333, 0.1461], ["Ga", 0.6667, 0.6667, 0.1461], ["Ga", 0.8333, 1.0, 0.1461], ["Ga", 0.6667, 0.1667, 0.1461], ["Ga", 0.8333, 0.5, 0.1461], ["Ga", 0.0, 0.8333, 0.1461], ["Ga", 1.0, 0.3333, 0.1461], ["N", 0.0, 0.5, 0.1581], ["N", 0.1667, 0.8333, 0.1581], ["N", 0.0, 0.0, 0.1581], ["N", 0.1667, 0.3333, 0.1581], ["N", 0.3333, 0.6667, 0.1581], ["N", 0.3333, 0.1667, 0.1581], ["N", 0.5, 0.5, 0.1581], ["N", 0.6667, 0.8333, 0.1581], ["N", 0.5, 0.0, 0.1581], ["N", 0.6667, 0.3333, 0.1581], ["N", 0.8333, 0.6667, 0.1581], ["N", 0.8333, 0.1667, 0.1581], ["Ga", 0.0, 0.5, 0.1948], ["Ga", 0.1667, 0.8333, 0.1948], ["Ga", 0.0, 0.0, 0.1948], ["Ga", 0.1667, 0.3333, 0.1948], ["Ga", 0.3333, 0.6667, 0.1948], ["Ga", 0.3333, 0.1667, 0.1948], ["Ga", 0.5, 0.5, 0.1948], ["Ga", 0.6667, 0.8333, 0.1948], ["Ga", 0.5, 0.0, 0.1948], ["Ga", 0.6667, 0.3333, 0.1948], ["Ga", 0.8333, 0.6667, 0.1948], ["Ga", 0.8333, 0.1667, 0.1948], ["N", 0.1667, 0.6667, 0.2068], ["N", 0.3333, 1.0, 0.2068], ["N", 0.1667, 0.1667, 0.2068], ["N", 0.3333, 0.5, 0.2068], ["N", 0.5, 0.8333, 0.2068], ["N", 0.5, 0.3333, 0.2068], ["N", 0.6667, 0.6667, 0.2068], ["N", 0.8333, 1.0, 0.2068], ["N", 0.6667, 0.1667, 0.2068], ["N", 0.8333, 0.5, 0.2068], ["N", 0.0, 0.8333, 0.2068], ["N", 1.0, 0.3333, 0.2068], ["H", 0.3333, 1.0, 0.2259], ["H", 0.1667, 0.1667, 0.2259], ["H", 0.3333, 0.5, 0.2259], ["H", 0.5, 0.8333, 0.2259], ["H", 0.6667, 0.6667, 0.2259], ["H", 0.6667, 0.1667, 0.2259], ["H", 0.8333, 0.5, 0.2259], ["H", 0.0, 0.8333, 0.2259], ["H", 1.0, 0.3333, 0.2259], ["O", 0.8523, 0.6478, 0.9629], ["La", 0.6929, 0.6922, 0.9393], ["La", 0.82, 0.8337, 0.8189], ["Ba", 0.368, 0.748, 0.7066], ["Ba", 0.3425, 0.4401, 0.5847], ["Ba", 0.0833, 0.5531, 0.581], ["O", 0.8425, 0.7747, 0.7745], ["O", 0.3285, 0.1647, 0.6747], ["Ba", 0.6046, 0.0132, 0.8096], ["Ba", 0.716, 0.2331, 0.8732], ["Ba", 0.8961, 0.1136, 0.5788], ["O", 0.3387, 0.9323, 0.797], ["O", 0.1363, 0.4446, 0.6193], ["O", 0.8127, 0.6787, 0.6653], ["O", 0.7242, 0.3268, 0.6685], ["La", 0.084, 0.3028, 0.6959], ["O", 0.0298, 0.0694, 0.9662], ["O", 0.3464, 0.1975, 0.5622], ["O", 0.5529, 0.8978, 0.6763], ["Ba", 0.3222, 0.635, 0.6456], ["Ba", 0.0531, 0.212, 0.833], ["O", 0.2821, 0.3206, 0.8633], ["O", 0.7919, 0.0134, 0.84], ["Ba", 0.8997, 0.3215, 0.7646], ["Ba", 0.4276, 0.2196, 0.8171], ["Ba", 0.7604, 0.7084, 0.5867], ["O", 0.5179, 0.0485, 0.5626], ["O", 0.1144, 0.3206, 0.7879], ["O", 0.386, 0.2599, 0.7696], ["O", 0.1878, 0.9642, 0.7537], ["O", 0.173, 0.741, 0.6788], ["O", 0.6168, 0.7995, 0.7961], ["Ba", 0.8603, 0.5227, 0.7013], ["Ba", 0.7465, 0.8919, 0.6522], ["Ba", 0.1208, 0.9595, 0.9348], ["O", 0.6624, 0.0345, 0.7563], ["La", 0.4374, 0.0698, 0.7593], ["O", 0.5969, 0.3764, 0.8827], ["Ba", 0.1915, 0.1924, 0.6415], ["Ba", 0.8701, 0.4805, 0.8241], ["O", 0.4341, 0.2292, 0.6137], ["O", 0.1139, 0.6442, 0.8992], ["O", 0.6553, 0.0915, 0.9127], ["O", 0.0102, 0.9845, 0.5624], ["O", 0.0554, 0.0145, 0.8044], ["La", 0.2138, 0.9857, 0.5862], ["La", 0.32, 0.4156, 0.9376], ["O", 0.5742, 0.4987, 0.5612], ["O", 0.8447, 0.8722, 0.9146], ["Ba", 0.5878, 0.2655, 0.9397], ["O", 0.3426, 0.2126, 0.9268], ["O", 0.1246, 0.7872, 0.5615], ["O", 0.5192, 0.0632, 0.9673], ["La", 0.1753, 0.4956, 0.8809], ["La", 0.1456, 0.1511, 0.7667], ["O", 0.5334, 0.4834, 0.8195], ["Ba", 0.4484, 0.0424, 0.6495], ["O", 0.5149, 0.4736, 0.9648], ["O", 0.6988, 0.0527, 0.614], ["O", 0.1149, 0.3385, 0.5602], ["La", 0.5851, 0.2911, 0.5817], ["Ba", 0.3847, 0.5456, 0.7912], ["La", 0.5075, 0.8644, 0.5904], ["O", 0.6613, 0.2687, 0.798], ["Ba", 0.6739, 0.4846, 0.7706], ["O", 0.6505, 0.3589, 0.7294], ["O", 0.107, 0.3707, 0.9205], ["O", 0.51, 0.6154, 0.7477], ["Ba", 0.4275, 0.3661, 0.7146], ["La", 0.079, 0.8091, 0.7869], ["La", 0.5156, 0.5277, 0.8615], ["O", 0.1991, 0.8241, 0.9634], ["O", 0.8333, 0.3779, 0.5503], ["O", 0.9529, 0.5625, 0.7806], ["Ba", 0.6137, 0.4525, 0.6464], ["O", 0.2952, 0.5999, 0.964], ["O", 0.6585, 0.8476, 0.9632], ["O", 0.6867, 0.867, 0.5624], ["O", 0.0007, 0.7423, 0.831], ["O", 0.3926, 0.6701, 0.8615], ["O", 0.5497, 0.6943, 0.6148], ["O", 0.9538, 0.1517, 0.6639], ["Ba", 0.8767, 0.1138, 0.9354], ["O", 0.4726, 0.0829, 0.8544], ["O", 0.8729, 0.329, 0.9759], ["O", 0.4862, 0.5967, 0.9144], ["Ba", 0.9474, 0.7428, 0.8797], ["O", 0.7329, 0.7265, 0.858], ["Ba", 0.2738, 0.8392, 0.8511], ["Ba", 0.8646, 0.2884, 0.6358], ["Ba", 0.1782, 0.965, 0.7046], ["La", 0.6873, 0.8304, 0.7557], ["O", 0.3132, 0.8575, 0.6139], ["Ba", 0.441, 0.8517, 0.9399], ["La", 0.3556, 0.1791, 0.8831], ["O", 0.4093, 0.9921, 0.7199], ["O", 0.3031, 0.4811, 0.684], ["O", 0.944, 0.356, 0.7177], ["O", 0.9884, 0.391, 0.8544], ["O", 0.1826, 0.9569, 0.8851], ["O", 0.3415, 0.6594, 0.5639], ["Ba", 0.6512, 0.8769, 0.8787], ["Ba", 0.6698, 0.1454, 0.706], ["O", 0.1538, 0.1925, 0.7236], ["Ba", 0.0268, 0.7323, 0.6414], ["Ba", 0.0547, 0.5645, 0.9432], ["O", 0.758, 0.469, 0.6076], ["O", 0.0657, 0.9564, 0.6196]]}, "structure_after_r2scan": {"lattice_angstrom": [[9.567, 5.524, 0.0], [-9.567, 5.524, 0.0], [0.0, 0.0, 53.326]], "sites_fractional": [["Ga", 0.9803, 0.484, 0.5241], ["Ga", 0.1598, 0.8221, 0.5279], ["Ga", 0.0067, 0.0008, 0.5278], ["Ga", 0.1608, 0.3306, 0.5278], ["Ga", 0.334, 0.6616, 0.5292], ["Ga", 0.3337, 0.1686, 0.5278], ["Ga", 0.5117, 0.4968, 0.5284], ["Ga", 0.6667, 0.8413, 0.5292], ["Ga", 0.4955, 0.0029, 0.5287], ["Ga", 0.6868, 0.3382, 0.5245], ["Ga", 0.8344, 0.6745, 0.5187], ["Ga", 0.8336, 0.1727, 0.5212], ["N", 0.1603, 0.6535, 0.5156], ["N", 0.3263, 0.9952, 0.5155], ["N", 0.1681, 0.1689, 0.5145], ["N", 0.3391, 0.4955, 0.5163], ["N", 0.4971, 0.8346, 0.5159], ["N", 0.5102, 0.3307, 0.5149], ["N", 0.6658, 0.6735, 0.5147], ["N", 0.8369, 0.0038, 0.5153], ["N", 0.6628, 0.162, 0.513], ["N", 0.8335, 0.51, 0.5108], ["N", 0.0035, 0.8364, 0.5131], ["N", 0.0007, 0.3329, 0.5118], ["Ga", 0.1669, 0.6653, 0.4786], ["Ga", 0.3325, 0.9997, 0.4788], ["Ga", 0.1673, 0.1675, 0.4783], ["Ga", 0.3339, 0.4994, 0.4791], ["Ga", 0.499, 0.8338, 0.479], ["Ga", 0.5005, 0.3325, 0.4783], ["Ga", 0.6635, 0.6673, 0.4774], ["Ga", 0.834, 0.9991, 0.478], ["Ga", 0.6642, 0.1648, 0.4767], ["Ga", 0.8334, 0.5002, 0.4752], ["Ga", 0.0033, 0.8361, 0.4768], ["Ga", 0.0018, 0.3339, 0.4761], ["N", 0.0, 0.5, 0.4654], ["N", 0.1667, 0.8333, 0.4654], ["N", 0.0, 0.0, 0.4654], ["N", 0.1667, 0.3333, 0.4654], ["N", 0.3333, 0.6667, 0.4654], ["N", 0.3333, 0.1667, 0.4654], ["N", 0.5, 0.5, 0.4654], ["N", 0.6667, 0.8333, 0.4654], ["N", 0.5, 0.0, 0.4654], ["N", 0.6667, 0.3333, 0.4654], ["N", 0.8333, 0.6667, 0.4654], ["N", 0.8333, 0.1667, 0.4654], ["Ga", 0.0, 0.5, 0.4287], ["Ga", 0.1667, 0.8333, 0.4287], ["Ga", 0.0, 0.0, 0.4287], ["Ga", 0.1667, 0.3333, 0.4287], ["Ga", 0.3333, 0.6667, 0.4287], ["Ga", 0.3333, 0.1667, 0.4287], ["Ga", 0.5, 0.5, 0.4287], ["Ga", 0.6667, 0.8333, 0.4287], ["Ga", 0.5, 0.0, 0.4287], ["Ga", 0.6667, 0.3333, 0.4287], ["Ga", 0.8333, 0.6667, 0.4287], ["Ga", 0.8333, 0.1667, 0.4287], ["N", 0.1667, 0.6667, 0.4167], ["N", 0.3333, 1.0, 0.4167], ["N", 0.1667, 0.1667, 0.4167], ["N", 0.3333, 0.5, 0.4167], ["N", 0.5, 0.8333, 0.4167], ["N", 0.5, 0.3333, 0.4167], ["N", 0.6667, 0.6667, 0.4167], ["N", 0.8333, 1.0, 0.4167], ["N", 0.6667, 0.1667, 0.4167], ["N", 0.8333, 0.5, 0.4167], ["N", 0.0, 0.8333, 0.4167], ["N", 1.0, 0.3333, 0.4167], ["Ga", 0.1667, 0.6667, 0.38], ["Ga", 0.3333, 1.0, 0.38], ["Ga", 0.1667, 0.1667, 0.38], ["Ga", 0.3333, 0.5, 0.38], ["Ga", 0.5, 0.8333, 0.38], ["Ga", 0.5, 0.3333, 0.38], ["Ga", 0.6667, 0.6667, 0.38], ["Ga", 0.8333, 1.0, 0.38], ["Ga", 0.6667, 0.1667, 0.38], ["Ga", 0.8333, 0.5, 0.38], ["Ga", 0.0, 0.8333, 0.38], ["Ga", 1.0, 0.3333, 0.38], ["N", 0.0, 0.5, 0.368], ["N", 0.1667, 0.8333, 0.368], ["N", 0.0, 0.0, 0.368], ["N", 0.1667, 0.3333, 0.368], ["N", 0.3333, 0.6667, 0.368], ["N", 0.3333, 0.1667, 0.368], ["N", 0.5, 0.5, 0.368], ["N", 0.6667, 0.8333, 0.368], ["N", 0.5, 0.0, 0.368], ["N", 0.6667, 0.3333, 0.368], ["N", 0.8333, 0.6667, 0.368], ["N", 0.8333, 0.1667, 0.368], ["Ga", 0.0, 0.5, 0.3313], ["Ga", 0.1667, 0.8333, 0.3313], ["Ga", 0.0, 0.0, 0.3313], ["Ga", 0.1667, 0.3333, 0.3313], ["Ga", 0.3333, 0.6667, 0.3313], ["Ga", 0.3333, 0.1667, 0.3313], ["Ga", 0.5, 0.5, 0.3313], ["Ga", 0.6667, 0.8333, 0.3313], ["Ga", 0.5, 0.0, 0.3313], ["Ga", 0.6667, 0.3333, 0.3313], ["Ga", 0.8333, 0.6667, 0.3313], ["Ga", 0.8333, 0.1667, 0.3313], ["N", 0.1667, 0.6667, 0.3193], ["N", 0.3333, 1.0, 0.3193], ["N", 0.1667, 0.1667, 0.3193], ["N", 0.3333, 0.5, 0.3193], ["N", 0.5, 0.8333, 0.3193], ["N", 0.5, 0.3333, 0.3193], ["N", 0.6667, 0.6667, 0.3193], ["N", 0.8333, 1.0, 0.3193], ["N", 0.6667, 0.1667, 0.3193], ["N", 0.8333, 0.5, 0.3193], ["N", 0.0, 0.8333, 0.3193], ["N", 1.0, 0.3333, 0.3193], ["H", 0.3333, 1.0, 0.3002], ["H", 0.1667, 0.1667, 0.3002], ["H", 0.3333, 0.5, 0.3002], ["H", 0.5, 0.8333, 0.3002], ["H", 0.6667, 0.6667, 0.3002], ["H", 0.6667, 0.1667, 0.3002], ["H", 0.8333, 0.5, 0.3002], ["H", 0.0, 0.8333, 0.3002], ["H", 1.0, 0.3333, 0.3002], ["Ga", 0.9818, 0.4803, 0.0025], ["Ga", 0.1644, 0.8319, 0.9973], ["Ga", 0.0022, 0.0152, 0.9991], ["Ga", 0.1641, 0.318, 0.0026], ["Ga", 0.3203, 0.6551, 0.9971], ["Ga", 0.3464, 0.1627, 0.0041], ["Ga", 0.5037, 0.4993, 0.9975], ["Ga", 0.6606, 0.8411, 0.9985], ["Ga", 0.4996, 0.0108, 0.0011], ["Ga", 0.6785, 0.319, 0.9991], ["Ga", 0.8325, 0.668, 0.9968], ["Ga", 0.837, 0.1768, 0.0015], ["N", 0.1536, 0.6568, 0.0104], ["N", 0.3266, 0.9909, 0.0137], ["N", 0.1794, 0.1639, 0.0135], ["N", 0.3313, 0.4922, 0.0105], ["N", 0.4872, 0.8307, 0.0103], ["N", 0.5113, 0.334, 0.0105], ["N", 0.6654, 0.6718, 0.0101], ["N", 0.8309, 0.0041, 0.0117], ["N", 0.6692, 0.1604, 0.0151], ["N", 0.8269, 0.5011, 0.0123], ["N", 0.9987, 0.84, 0.0095], ["N", 0.008, 0.3301, 0.0139], ["Ga", 0.1655, 0.6662, 0.0476], ["Ga", 0.3318, 0.9974, 0.0496], ["Ga", 0.1676, 0.1656, 0.0498], ["Ga", 0.3343, 0.5003, 0.0479], ["Ga", 0.4981, 0.8329, 0.0475], ["Ga", 0.503, 0.3352, 0.0482], ["Ga", 0.6674, 0.668, 0.0472], ["Ga", 0.8323, 0.9998, 0.0483], ["Ga", 0.6668, 0.1661, 0.0502], ["Ga", 0.8318, 0.5012, 0.0486], ["Ga", 0.9998, 0.834, 0.047], ["Ga", 0.0007, 0.333, 0.0502], ["N", 0.0, 0.5, 0.0607], ["N", 0.1667, 0.8333, 0.0607], ["N", 0.0, 0.0, 0.0607], ["N", 0.1667, 0.3333, 0.0607], ["N", 0.3333, 0.6667, 0.0607], ["N", 0.3333, 0.1667, 0.0607], ["N", 0.5, 0.5, 0.0607], ["N", 0.6667, 0.8333, 0.0607], ["N", 0.5, 0.0, 0.0607], ["N", 0.6667, 0.3333, 0.0607], ["N", 0.8333, 0.6667, 0.0607], ["N", 0.8333, 0.1667, 0.0607], ["Ga", 0.0, 0.5, 0.0974], ["Ga", 0.1667, 0.8333, 0.0974], ["Ga", 0.0, 0.0, 0.0974], ["Ga", 0.1667, 0.3333, 0.0974], ["Ga", 0.3333, 0.6667, 0.0974], ["Ga", 0.3333, 0.1667, 0.0974], ["Ga", 0.5, 0.5, 0.0974], ["Ga", 0.6667, 0.8333, 0.0974], ["Ga", 0.5, 0.0, 0.0974], ["Ga", 0.6667, 0.3333, 0.0974], ["Ga", 0.8333, 0.6667, 0.0974], ["Ga", 0.8333, 0.1667, 0.0974], ["N", 0.1667, 0.6667, 0.1094], ["N", 0.3333, 1.0, 0.1094], ["N", 0.1667, 0.1667, 0.1094], ["N", 0.3333, 0.5, 0.1094], ["N", 0.5, 0.8333, 0.1094], ["N", 0.5, 0.3333, 0.1094], ["N", 0.6667, 0.6667, 0.1094], ["N", 0.8333, 1.0, 0.1094], ["N", 0.6667, 0.1667, 0.1094], ["N", 0.8333, 0.5, 0.1094], ["N", 0.0, 0.8333, 0.1094], ["N", 1.0, 0.3333, 0.1094], ["Ga", 0.1667, 0.6667, 0.1461], ["Ga", 0.3333, 1.0, 0.1461], ["Ga", 0.1667, 0.1667, 0.1461], ["Ga", 0.3333, 0.5, 0.1461], ["Ga", 0.5, 0.8333, 0.1461], ["Ga", 0.5, 0.3333, 0.1461], ["Ga", 0.6667, 0.6667, 0.1461], ["Ga", 0.8333, 1.0, 0.1461], ["Ga", 0.6667, 0.1667, 0.1461], ["Ga", 0.8333, 0.5, 0.1461], ["Ga", 0.0, 0.8333, 0.1461], ["Ga", 1.0, 0.3333, 0.1461], ["N", 0.0, 0.5, 0.1581], ["N", 0.1667, 0.8333, 0.1581], ["N", 0.0, 0.0, 0.1581], ["N", 0.1667, 0.3333, 0.1581], ["N", 0.3333, 0.6667, 0.1581], ["N", 0.3333, 0.1667, 0.1581], ["N", 0.5, 0.5, 0.1581], ["N", 0.6667, 0.8333, 0.1581], ["N", 0.5, 0.0, 0.1581], ["N", 0.6667, 0.3333, 0.1581], ["N", 0.8333, 0.6667, 0.1581], ["N", 0.8333, 0.1667, 0.1581], ["Ga", 0.0, 0.5, 0.1948], ["Ga", 0.1667, 0.8333, 0.1948], ["Ga", 0.0, 0.0, 0.1948], ["Ga", 0.1667, 0.3333, 0.1948], ["Ga", 0.3333, 0.6667, 0.1948], ["Ga", 0.3333, 0.1667, 0.1948], ["Ga", 0.5, 0.5, 0.1948], ["Ga", 0.6667, 0.8333, 0.1948], ["Ga", 0.5, 0.0, 0.1948], ["Ga", 0.6667, 0.3333, 0.1948], ["Ga", 0.8333, 0.6667, 0.1948], ["Ga", 0.8333, 0.1667, 0.1948], ["N", 0.1667, 0.6667, 0.2068], ["N", 0.3333, 1.0, 0.2068], ["N", 0.1667, 0.1667, 0.2068], ["N", 0.3333, 0.5, 0.2068], ["N", 0.5, 0.8333, 0.2068], ["N", 0.5, 0.3333, 0.2068], ["N", 0.6667, 0.6667, 0.2068], ["N", 0.8333, 1.0, 0.2068], ["N", 0.6667, 0.1667, 0.2068], ["N", 0.8333, 0.5, 0.2068], ["N", 0.0, 0.8333, 0.2068], ["N", 1.0, 0.3333, 0.2068], ["H", 0.3333, 1.0, 0.2259], ["H", 0.1667, 0.1667, 0.2259], ["H", 0.3333, 0.5, 0.2259], ["H", 0.5, 0.8333, 0.2259], ["H", 0.6667, 0.6667, 0.2259], ["H", 0.6667, 0.1667, 0.2259], ["H", 0.8333, 0.5, 0.2259], ["H", 0.0, 0.8333, 0.2259], ["H", 1.0, 0.3333, 0.2259], ["O", 0.8372, 0.6579, 0.9626], ["La", 0.6815, 0.7186, 0.94], ["La", 0.7799, 0.851, 0.8206], ["Ba", 0.3349, 0.7644, 0.7079], ["Ba", 0.3346, 0.4371, 0.5859], ["Ba", 0.0848, 0.5546, 0.5821], ["O", 0.8028, 0.7917, 0.7764], ["O", 0.3292, 0.206, 0.6746], ["Ba", 0.5702, 0.0365, 0.8109], ["Ba", 0.6822, 0.2478, 0.8741], ["Ba", 0.9162, 0.0961, 0.5851], ["O", 0.3003, 0.9547, 0.7996], ["O", 0.1277, 0.4245, 0.6195], ["O", 0.7786, 0.6819, 0.6644], ["O", 0.7381, 0.3514, 0.6693], ["La", 0.0387, 0.3166, 0.697], ["O", 0.0345, 0.1334, 0.9715], ["O", 0.3382, 0.1925, 0.5616], ["O", 0.5158, 0.899, 0.6759], ["Ba", 0.3034, 0.6371, 0.6452], ["Ba", 0.0155, 0.2313, 0.8334], ["O", 0.2465, 0.3454, 0.8654], ["O", 0.7546, 0.0331, 0.8419], ["Ba", 0.8652, 0.3413, 0.7677], ["Ba", 0.3898, 0.2405, 0.8172], ["Ba", 0.7343, 0.6938, 0.5901], ["O", 0.5085, 0.0437, 0.5622], ["O", 0.0865, 0.3433, 0.7894], ["O", 0.352, 0.2863, 0.7698], ["O", 0.1532, 0.986, 0.7548], ["O", 0.1689, 0.8008, 0.6755], ["O", 0.577, 0.8185, 0.7975], ["Ba", 0.8384, 0.5482, 0.7025], ["Ba", 0.7177, 0.8945, 0.6545], ["Ba", 0.1038, 0.9867, 0.9363], ["O", 0.6261, 0.0581, 0.7593], ["La", 0.4002, 0.0878, 0.7611], ["O", 0.5634, 0.3888, 0.8881], ["Ba", 0.1665, 0.2038, 0.6426], ["Ba", 0.818, 0.5043, 0.826], ["O", 0.4134, 0.2059, 0.6132], ["O", 0.0725, 0.6567, 0.8999], ["O", 0.6321, 0.104, 0.9148], ["O", 0.0109, 0.9759, 0.5611], ["O", 0.0135, 0.0343, 0.8052], ["La", 0.2073, 0.982, 0.5868], ["La", 0.3058, 0.4488, 0.9362], ["O", 0.5672, 0.4952, 0.561], ["O", 0.8414, 0.9041, 0.9181], ["Ba", 0.5637, 0.3078, 0.9373], ["O", 0.3136, 0.2348, 0.9272], ["O", 0.1228, 0.783, 0.5609], ["O", 0.5103, 0.1204, 0.9732], ["La", 0.1348, 0.5118, 0.8803], ["La", 0.111, 0.1726, 0.767], ["O", 0.5116, 0.508, 0.8218], ["Ba", 0.3922, 0.0154, 0.6518], ["O", 0.5026, 0.488, 0.9635], ["O", 0.692, 0.0347, 0.6142], ["O", 0.1081, 0.3281, 0.5602], ["La", 0.5696, 0.2822, 0.5823], ["Ba", 0.3521, 0.563, 0.792], ["La", 0.501, 0.8632, 0.5905], ["O", 0.6214, 0.2892, 0.7985], ["Ba", 0.6424, 0.507, 0.7705], ["O", 0.6231, 0.3963, 0.7272], ["O", 0.0863, 0.3974, 0.9213], ["O", 0.4715, 0.6415, 0.748], ["Ba", 0.394, 0.405, 0.7168], ["La", 0.0407, 0.8304, 0.7884], ["La", 0.4825, 0.5493, 0.8629], ["O", 0.1948, 0.8494, 0.9638], ["O", 0.8323, 0.3666, 0.5495], ["O", 0.912, 0.5819, 0.7832], ["Ba", 0.5855, 0.4299, 0.649], ["O", 0.288, 0.6198, 0.9637], ["O", 0.6551, 0.8758, 0.9649], ["O", 0.6829, 0.8635, 0.563], ["O", 0.9679, 0.7673, 0.8329], ["O", 0.3548, 0.6844, 0.8622], ["O", 0.5171, 0.6776, 0.6139], ["O", 0.9324, 0.1542, 0.6642], ["Ba", 0.8652, 0.1444, 0.935], ["O", 0.4371, 0.1067, 0.8554], ["O", 0.8393, 0.3278, 0.9774], ["O", 0.4794, 0.6377, 0.9151], ["Ba", 0.9187, 0.7644, 0.8815], ["O", 0.6996, 0.7464, 0.8609], ["Ba", 0.2396, 0.8588, 0.8502], ["Ba", 0.8416, 0.2818, 0.6347], ["Ba", 0.1619, 0.0037, 0.7053], ["La", 0.6502, 0.8545, 0.7579], ["O", 0.2865, 0.8368, 0.6125], ["Ba", 0.4388, 0.8924, 0.9425], ["La", 0.3212, 0.1982, 0.8832], ["O", 0.3798, 0.0138, 0.7215], ["O", 0.2546, 0.5053, 0.6873], ["O", 0.9048, 0.3687, 0.7211], ["O", 0.9416, 0.4073, 0.8552], ["O", 0.1546, 0.9767, 0.8883], ["O", 0.3358, 0.6547, 0.5634], ["Ba", 0.6131, 0.8936, 0.8804], ["Ba", 0.6351, 0.1757, 0.7076], ["O", 0.1208, 0.2149, 0.7235], ["Ba", 0.9937, 0.7398, 0.6417], ["Ba", 0.0391, 0.5901, 0.9436], ["O", 0.7329, 0.4589, 0.6079], ["O", 0.0462, 0.9692, 0.6172]]}, "definitions": "The barrier for holes is the channel's valence edge less the insulator's, and that for electrons is the insulator's conduction edge less the channel's. By our own rule, the glass's valence edge passes over one filled level for every 20 anions, which in oxides usually puts it 0.2 to 0.7 eV under the highest, and with nitrogen can put it further. Its conduction edge passes over up to as many empty levels that are spread over fewer than ten atoms.", "run_times": ["r²SCAN and HSE06 on the channel's crystal (4 atoms): 11 s on 16 vCPUs (Intel Xeon).", "melt, quench and vibrations of the glass with PET-MAD, 6 runs (86 atoms): 1,152 to 1,899 s each on 4 vCPUs (AMD EPYC).", "r²SCAN relaxation of the glass in the DFT code, 6 runs (86 atoms): 140 to 1,143 s each on 16 vCPUs (AMD EPYC, Intel Xeon).", "levels of the glass in the DFT code, once with HSE06 and twice with dielectric-dependent PBE0, 6 runs (86 atoms): 268 to 925 s each on 16 vCPUs (AMD EPYC, Intel Xeon).", "melt and quench of the insulator on the channel with PET-MAD, 10 runs (276 atoms): 622 to 3,044 s each on 16 vCPUs (AMD EPYC, Intel Xeon).", "r²SCAN relaxation of the stack in the DFT code, 10 runs (366 atoms): 561 to 1,652 s each on 16 vCPUs (AMD EPYC, Intel Xeon)."]}